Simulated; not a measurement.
{"formula": "Nd2Sn2O7", "space_group": "Fd-3m", "property": "large polarons", "method": {"name": "r²SCAN, by Fröhlich's model and Feynman's solution of it, from the band masses, the Born charges and the vibrations at Γ", "program": "our DFT code", "known_error": "In our tests on six simple semiconductors and halides, the electrons' coupling lay within 20% of the value that follows from measurements in five (listed by Devreese, arXiv:cond-mat/0004497) and was half of it in CuCl (whose measured phonon we took from memory), and holes, edges of d or f bands and compounds of Pb, Bi or Po weren't tested; none of those tests used our PAW files with 4f in the core."}, "notes": ["Spin–orbit coupling is left out. Where an edge is made of the levels of Sn, other than s levels, it can change that carrier's mass severalfold, and the other values change with the mass.", "With 4f held in the core, the band edges are those of the other electrons, and the real crystal may have a 4f level between them.", "Masses are in electron masses, at the polar phonons' energy from each band edge, and α is the Fröhlich coupling. The model leaves out short-range forces, which can trap a carrier whatever its α.", "The remaining notes are on the crystal's structure and ground state.", "Nd is calculated as trivalent, with its 4f electrons held in the core, so their moment and levels are left out. Its PAW file is pslibrary's, regenerated with an added f projector that was set by agreement with VASP.", "The gap in r²SCAN is usually too narrow, but the 4f levels that are left out, above all Pr's and Tb's, can really lie inside a wide gap, and make the real one narrower still.", "The ground state's values with spin–orbit coupling are our DFT code's without it, plus the changes that VASP finds in r²SCAN, since our DFT code can't add it with our PAW files that hold 4f electrons in the core."], "structure": {"origin_choice": 2, "cell": {"a": 10.616}, "sites": [["Nd", "16c", 0, 0, 0], ["Sn", "16d", 0.5, 0.5, 0.5], ["O", "8a", 0.125, 0.125, 0.125], ["O", "48f", 0.4175, 0.125, 0.125]], "relaxed_in": "r²SCAN", "starting_structure": "a calculated one from the Materials Project"}, "values": {"electron_frohlich_coupling": 1.63, "electron_polaron_binding_meV": 102, "electron_polaron_mass_m_e": 0.47, "hole_frohlich_coupling": 3.56, "hole_polaron_binding_meV": 229, "hole_polaron_mass_m_e": 4.5, "mean_longitudinal_polar_phonon_meV": 61}, "ground_state": {"method": "r²SCAN", "program": "our DFT code", "energy_above_hull_meV_per_atom": 0, "magnetic_order_without_4f_moments": "none"}, "notes_on_the_results": {"notes": ["ε∞ is 4.16 and ε₀ is 17.0, and 1/ε∞ − 1/ε₀, as a mean over directions, is 0.182. The longitudinal polar modes that screen most lie between 29 and 83 meV.", "Electrons, at Γ: the conductivity mass is 0.35, and α uses ⟨√m⟩² = 0.35. Summed over the polar modes, α is 1.63, and with a mean phonon of 61 meV the length √(ħ/2mω) is 13.4 Å. The polaron is bound by 102 meV, and its mass is 0.47.", "Holes, at Γ: the conductivity mass is 2.0, and α uses ⟨√m⟩² = 1.6, over 3 bands. Summed over the polar modes, α is 3.56, and with a mean phonon of 61 meV the length √(ħ/2mω) is 6.2 Å. The polaron is bound by 229 meV, and its mass is 4.5. The bands' mixing, which is left out, would make the polaron heavier. By direction and band, the masses run from about 0.43 to 3.6 or more, so one mass stands for them only roughly."]}, "run_times": {"this_property": ["Our DFT code, r²SCAN DFPT Γ-point phonons, permittivity and Born charges with their ground state (22 atoms, 3×3×3 k-mesh, 4×4×4 k-mesh for the field's response in a reduced basis): 4.1 min on 16 vCPUs (AMD EPYC).", "Our DFT code, r²SCAN single point with band energies (22 atoms, 3×3×3 k-mesh, bands at 49 k-points): 11 s on 16 vCPUs (AMD EPYC).", "Our DFT code, r²SCAN single point with band energies (22 atoms, 3×3×3 k-mesh, bands at 7 k-points): 9 s on 4 vCPUs (Intel Xeon).", "Together these used 69 vCPU-minutes."]}}